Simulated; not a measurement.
{"formula": "ZrZnGa6", "space_group": "Cmmm", "property": "Bader charges", "method": {"name": "r²SCAN, with Bader's analysis of the density", "program": "our DFT code", "known_error": "In our tests on over 100 crystals, our DFT code's and VASP's mean charges of an element differed by 0.01 e in the median, and by about 0.3 e at most, in perchlorates, where our DFT code's match a calculation with all the electrons."}, "notes": ["Sites are numbered by element in the order of the structure's list, and are given only where an element's atoms differ by 0.05 e or more.", "A Bader charge is not an oxidation state: in a salt it's usually smaller, and in an alloy it also counts how the atoms share the space.", "Our own script averages the atoms' charges, and gives any maximum of the density on a bond between two like atoms of a non-metal or metalloid to those atoms.", "Electrons between the atoms, as in an electride, count as an atom's unless the density has a maximum there."], "caution": "The crystal's structure or ground state is in some doubt; see the notes after the results.", "structure": {"cell": {"a": 6.06, "b": 9.351, "c": 4.897}, "sites": [["Zr", "2a", 0, 0, 0], ["Zn", "2b", 0.5, 0, 0], ["Ga", "4e", 0.25, 0.25, 0], ["Ga", "4h", 0.2952, 0, 0.5], ["Ga", "4j", 0, 0.2052, 0.5]], "relaxed_in": "r²SCAN", "starting_structure": "a calculated one from the Alexandria database"}, "values": {"mean_charges_e": {"Zr": 1.28, "Zn": -0.05, "Ga": -0.2}, "charges_of_unlike_sites_e": {"Ga1": -0.23, "Ga2": -0.22, "Ga3": -0.16}, "mean_basin_volumes_Å3": {"Zr": 15.3, "Zn": 15.7, "Ga": 18.0}}, "ground_state": {"method": "r²SCAN", "program": "our DFT code", "energy_above_hull_meV_per_atom": 137, "magnetic_order": "antiferromagnetic", "kind_of_order_is_decided_in_this_method": false}, "notes_on_the_results": {"notes": ["The remaining notes are on the crystal's structure and ground state.", "The magnetic order is undecided, since the lowest states are too close to rank with confidence. DFT often gives a metal weak moments that the real one lacks, so this one's may not be real."]}, "run_times": {"this_property": ["Our DFT code, r²SCAN single point with Bader charges (16 atoms, 336 k-points, spin-polarised): 1.7 min on 16 vCPUs (Intel Xeon)."]}}